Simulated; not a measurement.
{"formula": "TbMoO4F", "space_group": "P2_1/c", "property": "lattice thermal conductivity", "of": {"temperature_K": 600}, "method": {"name": "the phonons' Boltzmann equation with three-phonon, four-phonon and isotope scattering, and wave-like tunnelling between branches, on forces from r²SCAN", "program": "Our DFT code, phono3py 4.13 and FourPhonon 1.3, with our own scripts for the force constants", "known_error": "In our test of r²SCAN near 300 K on 7 crystals with such strongly damped phonons, it was typically a factor of 1.4 from the measured value, and mostly too low."}, "notes": ["The crystal is taken as perfectly ordered, and any mixing of its elements on one kind of site, as in a solid solution, would usually lower the conductivity, and greatly if their masses differ widely.", "The conductivity is a mean over directions, for the perfect lattice as it is at 0 K, whether or not that survives to this temperature.", "The force constants were fitted to the forces in 70 randomly displaced supercells, with Born charges found by perturbation theory in our DFT code with r²SCAN.", "The strongest bonds set the cubic forces' share, which says little of a loosely held atom.", "The carriers' medians are weighted by the heat that each mode carries, and that of the free path needn't be the product of the other two. These medians follow whichever modes still carry the heat, so more scattering can raise them.", "Branches are counted from the lowest at each wavevector.", "The phonons' mesh has 189 wavevectors, and a listed mode's share of the heat is that of all its equivalent wavevectors together. The modes nearest Γ also stand for the longer waves that the mesh misses, so their shares, and those of the lowest frequencies, depend on the mesh. The four-phonon rates are sampled at random, so the lifetime and share of a mode that is scattered mostly that way can be far off.", "Tunnelling between branches is in the conductivity, and is left out of the shares of the heat and of the medians.", "The 4f levels of Tb, which scatter phonons and hold heat in a real crystal, are left out.", "Wavevectors q are in the reciprocal axes of the conventional cell.", "Our tests of these vibrations against measurement had no crystal with a partly filled 4f shell in the core.", "The remaining notes are on the crystal's structure and ground state.", "Tb is calculated as trivalent, with its 4f electrons held in the core, so their moment and levels are left out. Its PAW file is pslibrary's, regenerated with an added f projector that was set by agreement with VASP.", "Tb's filled 4f level can really lie above the anions' bands, and narrow the gap greatly.", "The gap in r²SCAN is usually too narrow, unless a real 4f level lies inside it."], "caution": "Some of these results are doubtful; see the notes after them.", "values": {"conductivity_W_per_m_K": 1.5, "conductivity_by_axis_W_per_m_K": {"a": 1.5, "b": 1.3, "c": 1.6}, "isotopically_pure_conductivity_W_per_m_K": 1.5, "conductivity_in_100_nm_grains_W_per_m_K": 1.3, "conductivity_by_axis_within_one_100_nm_grain_W_per_m_K": {"a": 1.3, "b": 1.2, "c": 1.5}, "frequency_below_which_heat_is_carried_in_100_nm_grains_cm-1": {"50%": 54, "90%": 770}, "percent_of_heat_by_the_lowest_three_branches_in_100_nm_grains": 52, "lattice_thermal_diffusivity_mm2_per_s": 0.54, "isochoric_heat_capacity_MJ_per_m3_K": 2.7, "heat_carriers": {"median_free_path_nm": 11, "median_speed_km_per_s": 2.4, "median_lifetime_ps": 3.5, "percent_of_heat_capacity_that_carries_half_the_heat": 0.56}, "frequency_below_which_heat_is_carried_cm-1": {"50%": 44, "90%": 762}, "percent_of_heat_by_frequency_cm-1": {"0 to 100": 74, "100 to 200": 8, "200 to 300": 2, "300 to 400": 2, "400 to 500": 1, "500 to 600": 0, "600 to 700": 0, "700 to 800": 5, "800 to 900": 4, "over 900": 3}, "percent_of_heat_by_branch": {"1": 23, "2": 21, "3": 14, "4": 7, "5": 8, "6": 1, "7 to 84": 27}, "modes_that_carry_the_most_heat": [{"branch": 1, "at": "q = (0, 1/3, 0)", "equivalent_wavevectors": 2, "frequency_cm-1": 20, "speed_km_per_s": 2.2, "lifetime_ps": 30, "percent_of_heat": 3.9}, {"branch": 3, "at": "q = (0, 0, 1/7)", "equivalent_wavevectors": 2, "frequency_cm-1": 40, "speed_km_per_s": 5.0, "lifetime_ps": 7.2, "percent_of_heat": 3.4}, {"branch": 3, "at": "q = (1/9, 0, 0)", "equivalent_wavevectors": 2, "frequency_cm-1": 37, "speed_km_per_s": 4.7, "lifetime_ps": 7.6, "percent_of_heat": 3.1}, {"branch": 3, "at": "q = (1/9, 0, −1/7)", "equivalent_wavevectors": 2, "frequency_cm-1": 44, "speed_km_per_s": 4.9, "lifetime_ps": 6.0, "percent_of_heat": 2.8}, {"branch": 1, "at": "q = (1/9, 0, −1/7)", "equivalent_wavevectors": 2, "frequency_cm-1": 22, "speed_km_per_s": 2.5, "lifetime_ps": 22, "percent_of_heat": 2.7}, {"branch": 1, "at": "q = (0, 0, 1/7)", "equivalent_wavevectors": 2, "frequency_cm-1": 19, "speed_km_per_s": 2.5, "lifetime_ps": 20, "percent_of_heat": 2.3}, {"branch": 1, "at": "q = (1/9, 0, 0)", "equivalent_wavevectors": 2, "frequency_cm-1": 19, "speed_km_per_s": 2.5, "lifetime_ps": 20, "percent_of_heat": 2.3}, {"branch": 1, "at": "q = (1/9, 1/3, 0)", "equivalent_wavevectors": 4, "frequency_cm-1": 28, "speed_km_per_s": 2.3, "lifetime_ps": 11, "percent_of_heat": 2.3}], "heat_capacity_weighted_anharmonic_linewidth_percent_of_frequency": 6.8, "that_linewidth_without_four_phonon_scattering_percent": 4.4, "cubic_forces_at_classical_thermal_displacements_percent_of_harmonic": 20, "four_phonon_percent_of_heat_carrying_phonons_scattering": 28, "tunnelling_percent_of_conductivity": 34}, "structure": {"cell": {"a": 5.217, "b": 12.321, "c": 6.674, "beta": 113.07}, "sites": [["Tb", "4e", 0.1386, 0.0516, 0.3], ["Mo", "4e", 0.422, 0.1432, 0.8706], ["O", "4e", 0.1931, 0.0657, 0.9614], ["O", "4e", 0.264, 0.6535, 0.4079], ["O", "4e", 0.3079, 0.2242, 0.2935], ["O", "4e", 0.495, 0.0693, 0.6644], ["F", "4e", 0.0453, 0.5987, 0.9622]], "relaxed_in": "r²SCAN", "starting_structure": "a calculated one from the Materials Project"}, "ground_state": {"method": "r²SCAN", "program": "our DFT code", "energy_above_hull_meV_per_atom": 0, "magnetic_order_without_4f_moments": "none"}, "notes_on_the_results": {"notes": ["The conductivity would be 32% higher without four-phonon scattering, and unchanged in the relaxation-time approximation.", "Our own correction for the longest sound waves, which phono3py's mesh samples poorly, gives 12% of the conductivity.", "The grains' walls are taken to scatter every phonon. The conductivity in grains includes 0.50 W/(m K) of tunnelling, which was calculated again with the walls' scattering added to the modes' widths. The values by axis within one grain include tunnelling.", "Tunnelling isn't calculated again for the mean values without four-phonon scattering and with one isotope of each element, but is held at 0.50 W/(m K).", "By the fitted force constants, the lowest optical mode at Γ is 47 cm⁻¹, with 52% of its kinetic energy on Tb, 27% on Mo and 15% on O; and the lowest mode of the waves that double the cell, at q = (0, 1/2, 0), is 30 cm⁻¹, moving the atoms mostly along c, with 49% of its kinetic energy on Tb, 28% on Mo and 17% on O. Under 40 cm⁻¹ the fit can be off by tens of cm⁻¹, and can hide a weak instability. A mode can be low because its atoms are heavy, so these shares needn't show which atom is held most loosely.", "At 600 K its phonons are strongly damped. Heat then also shifts their frequencies, which is left out, and can change the value by a third or more.", "A separate calculation of its harmonic spectrum, by frozen waves, found no imaginary mode at its own wavevectors."]}, "run_times": {"this_property": ["Drawing of randomly displaced supercells: 3 s on 4 vCPUs (AMD EPYC).", "Our DFT code, r²SCAN single point, 72 runs: from 10 s (84 atoms, 3 k-points) to 42 s (140 atoms, 6 k-points) on 16 vCPUs (AMD EPYC), summing to 20 min.", "Our DFT code, r²SCAN single point, 2 runs (84 atoms, 2 k-points): 13 s each on 4 vCPUs (AMD EPYC).", "Our DFT code, r²SCAN DFPT permittivity and Born charges with their ground state (28 atoms, 24 k-points): 1.8 min on 16 vCPUs (AMD EPYC).", "phono3py and FourPhonon, phonon Boltzmann transport with three-phonon scattering and randomly sampled four-phonon processes, after a fit of force constants to given forces (28 atoms, 189 three-phonon q-points): 7.2 min on 16 vCPUs (Intel Xeon).", "Together these used 7.6 vCPU-hours."]}}